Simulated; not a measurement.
{"formula": "Li5PtO5", "space_group": "C2/m", "property": "magnetic ordering temperature, exchange couplings and magnons", "method": {"name": "r²SCAN linear response, with a classical Monte Carlo", "program": "The DFT code and UppASD 6.0.2"}, "notes": ["These values belong to the calculated collinear order, which may well not be the real one, and another order would have others.", "The spins are turned slightly, with all the electrons free to relax, and the energy is mapped on E = −Σ J e·e over pairs of unit vectors, so a positive J favours parallel spins.", "The Curie–Weiss temperature is much rougher than an ordering temperature, and can have the wrong sign where couplings compete.", "A coupling's neighbours are the number of such pairs that an atom of its first site has, on average.", "An element's sites are numbered as they come in the structure.", "The values leave out spin–orbit coupling.", "The remaining notes are on the crystal's structure and ground state.", "Without a U, r²SCAN can turn an insulating oxide or halide with moments into a metal.", "The magnetic orders were compared without spin–orbit coupling, which is strong on Pt, and can change which is lowest.", "r²SCAN can give a metal moments that are too large, or that the real one lacks, and can choose the wrong order."], "caution": "Some of these results are doubtful; see the notes after them.", "values": {"curie_temperature_K": 137, "mean_field_temperature_K": 328, "curie_weiss_temperature_K": 328, "model_keeps_the_order": true, "magnon_bandwidth_meV": 369, "spin_wave_stiffness_meV_Å2": 236, "exchange_stiffness_pJ_per_m": 0.91, "mean_spins_with_what_they_induce_μB": {"Pt": 0.99}, "chief_couplings": [{"pair": "Pt–Pt", "distance_Å": 3.87, "neighbours": 2, "J_meV": 36.2}, {"pair": "Pt–Pt", "distance_Å": 5.2, "neighbours": 4, "J_meV": 3.2}, {"pair": "Pt–Pt", "distance_Å": 5.81, "neighbours": 2, "J_meV": 9.4}, {"pair": "Pt–Pt", "distance_Å": 6.98, "neighbours": 4, "J_meV": -3.7}, {"pair": "Pt–Pt", "distance_Å": 7.55, "neighbours": 4, "J_meV": -2.2}, {"pair": "Pt–Pt", "distance_Å": 7.73, "neighbours": 2, "J_meV": 3.1}]}, "structure": {"cell": {"a": 9.656, "b": 3.866, "c": 5.813, "beta": 108.24}, "sites": [["Li", "2a", 0, 0, 0], ["Li", "4i", 0.2896, 0, 0.1543], ["Li", "4i", 0.3052, 0, 0.6409], ["Pt", "2c", 0, 0, 0.5], ["O", "2d", 0, 0.5, 0.5], ["O", "4i", 0.1471, 0, 0.3241], ["O", "4i", 0.1549, 0, 0.8226]], "relaxed_in": "r²SCAN", "starting_structure": "a calculated one from the Alexandria database"}, "ground_state": {"method": "r²SCAN", "program": "dft", "energy_above_hull_meV_per_atom": 48, "magnetic_order": "ferromagnetic"}, "notes_on_the_results": {"notes": ["An oxide or a halide without a gap is often a false metal, whose couplings can be far from the real crystal's.", "In this calculation it is a metal. The moment on O1 (0.23 μB) counts as induced, and not as a spin. Induced moments are by Hirshfeld's partitioning.", "All of one atom's couplings add up to: Pt +84.7 meV. The model fades them out between 12 and 24 Å, and each sum is of the faded ones, though the chief couplings are given whole.", "In the model this order is stable against every small turn, so no spiral, canting or other order lies lower.", "Moments this small change their size as they turn, which the model leaves out, so the temperatures may be wrong by a factor of two or more.", "The magnons are from linear spin-wave theory without anisotropy. Their stiffness is the geometric mean of three principal values that run from 130 to 490 meV Å². The higher magnons would be broadened by the electrons' spin flips. The model holds these small moments at a fixed size, so its magnons may be far off.", "The response is on a k-mesh of 972 points, with a smearing of 0.1 eV.", "A metal's distant couplings converge slowly. In our test on 142 metals of up to 16 atoms, by the force theorem, a k-mesh 1.5 times as fine, with the couplings faded out by 36 Å, changed the mean-field temperature by a median 1%. It changed those stiffnesses and magnon speeds that we would give as values by a median 3%, and one in ten by over 14%, and it reversed the order's stability against small turns in 9 of the metals.", "The remaining notes are on the crystal's structure and ground state.", "Spin–orbit coupling takes the ground state's largest spin moment from 0.36 to 0.16 μB."]}, "run_times": {"this_property": ["r²SCAN single point (11 atoms, 180 k-points, spin-polarised, light settings): 13 s on 4 vCPUs (Intel Xeon).", "r²SCAN single point with exchange couplings (11 atoms, 972 k-points, spin-polarised): 8.4 min on 4 vCPUs (Intel Xeon).", "UppASD, classical Heisenberg Monte Carlo temperature scan with the model's ground state and spin waves (1 spin and 289 couplings per cell, supercells of some thousands of spins): 8.8 min on 2 vCPUs (AMD EPYC).", "Together these used 52 vCPU-minutes."]}}